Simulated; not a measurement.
{"formula": "Ba4Ru3TaO12", "space_group": "R-3m", "property": "relaxed structure and formation energy", "method": {"name": "r²SCAN", "program": "dft", "known_error": "On oxides and halides in our tests, it missed measured formation enthalpies by 0.07 eV per atom and volumes by 1% on average. Its competing phases and elements may have used any of our builds. Put on one zero, their energies agreed within 0.13 meV per atom in nine of ten, but about one magnetic run in fifty ended in another state."}, "notes": ["A learned potential took the relaxation's first steps, and DFT finished it. No distortion of lower symmetry was looked for, except any that an order of spins or orbitals brings, so the crystal may be unstable against one.", "The values with spin–orbit coupling rest on a further run, with no atom moved and the spins started along c. All the others leave it out.", "The hull is built from a list of measured and predicted phases of these elements, in the same method. Most of those were relaxed by a learned potential and then loosely by DFT, which in a few left the potential's cell as it was.", "In our tests the cohesive energies of 22 transition metals missed by 0.4 eV per atom on average, and a compound carries its elements' errors in proportion.", "A label such as Ba1 counts that element's sites, in the structure's order.", "The formation energy is relative to bcc Ba, hcp Ru, bcc Ta and O₂ molecules.", "Our list of phases has no other structure of this formula, so none was compared.", "Its gap is called direct or indirect in the zone of the magnetic cell, which is twice as large as the crystal's primitive cell and folds its bands.", "The magnetic orders were compared without spin–orbit coupling, which is strong on Ru, and can change which is lowest.", "r²SCAN can choose the wrong magnetic order, or give one to a crystal that really has none."], "caution": "Some of these results are doubtful; see the notes after them.", "structure": {"cell": {"a": 5.77, "c": 28.692}, "sites": [["Ba", "6c", 0, 0, 0.2138], ["Ba", "6c", 0, 0, 0.371], ["Ru", "3a", 0, 0, 0], ["Ru", "6c", 0, 0, 0.0878], ["Ta", "3b", 0, 0, 0.5], ["O", "18h", 0.1561, 0.8439, 0.9558], ["O", "18h", 0.1636, 0.8364, 0.5393]], "relaxed_in": "r²SCAN", "before_relaxation": {"source": "a guess, made by putting other elements into another crystal's structure, and relaxing or resizing it with learned potentials", "space_group": "R-3m", "cell": {"a": 5.771, "c": 28.489}, "sites": [["Ba", "6c", 0, 0, 0.2142], ["Ba", "6c", 0, 0, 0.3699], ["Ru", "3a", 0, 0, 0], ["Ru", "6c", 0, 0, 0.0878], ["Ta", "3b", 0, 0, 0.5], ["O", "18h", 0.1575, 0.8425, 0.9562], ["O", "18h", 0.1638, 0.8362, 0.5397]]}}, "values": {"formation_energy_eV_per_atom": -2.417, "energy_above_hull_meV_per_atom": 0, "cohesive_energy_eV_per_atom": 5.87, "band_gap_eV": 0.18, "gap_is_direct": false, "least_direct_gap_eV": 0.31, "density_g_per_cm3": 7.38, "volume_Å3_per_atom": 13.79, "magnetic_order": "antiferromagnetic", "kind_of_order_is_decided_in_this_method": true, "net_moment_μB_per_formula_unit": 0.0, "formation_energy_with_spin_orbit_eV_per_atom": -2.417, "band_gap_with_spin_orbit_eV": 0.17, "dimensions_of_bonding": 3, "is_polar": false, "nearest_neighbours_Å": {"Ta–O": 1.99, "Ru–O": 2.0, "Ba–O": 2.79}, "neighbours": {"Ba1": "12 O (3 at 2.79, 6 at 2.89 and 3 at 3.01 Å) [BaO₁₂ cuboctahedron]", "Ba2": "12 O (6 at 2.89, 3 at 2.94 and 3 at 3.05 Å) [BaO₁₂ anticuboctahedron]", "Ru1": "6 O at 2.01 Å and 2 Ru at 2.52 Å [RuO₆ octahedron, angles 84 to 96°]", "Ru2": "6 O (3 at 2.00 and 3 at 2.04 Å) and 1 Ru at 2.52 Å [RuO₆ octahedron, angles 85 to 92°]", "Ta": "6 O at 1.99 Å [TaO₆ octahedron]", "O1": "2 Ru at 2.00 and 2.01 Å (78° apart) and 4 Ba (1 at 2.79, 2 at 2.89 and 1 at 2.94 Å)", "O2": "1 Ta at 1.99 Å, 1 Ru at 2.04 Å (Ta–O–Ru 179°) and 4 Ba (2 at 2.89, 1 at 3.01 and 1 at 3.05 Å)"}, "shortest_distances_of_other_pairs_Å": {"Ba–Ru": 3.45, "Ba–Ta": 3.6, "Ba–Ba": 3.97}, "lowest_mixture_of_other_formulas": [{"formula": "Ba3Ru2TaO9", "space_group": "P6_3/mmc", "share_of_atoms": 0.75, "formation_energy_eV_per_atom": -2.533, "structure_is_by_analogy": true}, {"formula": "BaRuO3", "space_group": "P6_3/mmc", "share_of_atoms": 0.25, "formation_energy_eV_per_atom": -2.047, "structure_is_from": "the Materials Project"}], "energy_above_that_mixture_meV_per_atom": -5}, "notes_on_the_results": {"notes": ["Through its 12 O, Ba1 shares faces with 7 Ba, 4 Ru and 3 Ta, and corners with 9 Ba and 3 Ru. Through its 12 O, Ba2 shares faces with 7 Ba, 6 Ru and 1 Ta, and corners with 9 Ba and 3 Ru. Through its 6 O, Ru1 shares faces with 6 Ba and 2 Ru, and corners with 6 Ba. Through its 6 O, Ru2 shares faces with 7 Ba and 1 Ru, and corners with 3 Ba and 3 Ta. Through its 6 O, Ta shares faces with 8 Ba, and corners with 6 Ru.", "The relaxed crystal is itself among the listed phases, one built by analogy with a form of Ba₄Ru₃NbO₁₂.", "In its magnetic order, a distortion strains the crystal by up to 0.6% and shifts atoms by up to 0.02 Å, which is averaged out in the structure that is given. Before that averaging, half of Ru2 has 6 O at 1.98 to 2.05 Å and half has 6 O (1 at 1.97, 3 at 2.02 and 2 at 2.05 Å); Ru1 has 6 O at 2.00 to 2.03 Å.", "Spin–orbit coupling changes the gap by at most a third, and on average narrows the direct gaps by under a third of the least one, so the bands are taken not to be inverted by it. Its band edges weren't searched for again with spin–orbit coupling, so its gap with that may be too wide.", "Without a U, the gap in r²SCAN of a compound with moments on an open d shell can be several times too narrow."]}, "run_times": {"relaxation_and_ground_state": ["The learned potential PET-MAD, first guess at the structure, which DFT may not use (20 atoms): 17 s on 4 vCPUs (AMD EPYC).", "r²SCAN single point, 8 runs (20 atoms): from 15 s (108 k-points, light settings) to 41 s (108 k-points, spin-polarised, light settings) on 4 vCPUs (AMD EPYC), summing to 3.3 min.", "r²SCAN single point, 15 runs (spin-polarised): from 9 s (20 atoms, 128 k-points, light settings) to 96 s (40 atoms, 80 k-points) on 16 vCPUs (AMD EPYC), summing to 6.6 min.", "r²SCAN relaxation, 2 runs (spin-polarised, 6 steps): 24 s (20 atoms, 196 k-points) and 2.3 min (40 atoms, 80 k-points) on 16 vCPUs (AMD EPYC).", "r²SCAN single point with band energies, 4 runs (40 atoms, spin-polarised): from 31 s (24 k-points, bands at 11 k-points) to 2.7 min (80 k-points, bands at 102 k-points) on 16 vCPUs (AMD EPYC), summing to 6.9 min.", "r²SCAN+SOC single point with band energies (40 atoms, 24 k-points, bands at 11 k-points): 86 s on 16 vCPUs (AMD EPYC).", "Together these used 4.9 vCPU-hours."]}}